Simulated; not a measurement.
{"formula": "AuSnSe2", "space_group": "R-3m", "property": "electric field gradients and quadrupole couplings", "method": {"name": "r²SCAN+rVV10", "program": "dft", "known_error": "These runs use's own PAW data, which differ from the ground state's."}, "notes": ["The gradients are for atoms at rest. Vzz is the tensor's principal value of largest size. A coupling is the size of eQVzz/h, for the isotope's tabulated quadrupole moment Q (Stone, IAEA, INDC(NDS)-0833, 2021).", "Spin–orbit coupling is left out, which can move the gradients at and beside Au and Sn. In our tests it moved some heavy elements' by next to nothing, and Bi's in Bi₂Se₃ by over half."], "caution": "Some of these results are doubtful; see the notes after them.", "values": {"sites": {"Au": {"Vzz_1e21_V_per_m2": -39.8, "asymmetry": 0.0, "Vzz_axis": "along c (towards a neighbouring Se)", "isotope": "197Au", "quadrupole_coupling_size_MHz": 526, "highest_NQR_line_MHz": 263}, "Sn": {"Vzz_1e21_V_per_m2": 1.41, "asymmetry": 0.0}, "Se": {"Vzz_1e21_V_per_m2": 5.23, "asymmetry": 0.0}}}, "structure": {"cell": {"a": 4.155, "c": 23.262}, "sites": [["Au", "3a", 0, 0, 0], ["Sn", "3b", 0, 0, 0.5], ["Se", "6c", 0, 0, 0.1022]], "relaxed_in": "r²SCAN+rVV10", "starting_structure": "a calculated one from the Alexandria database"}, "ground_state": {"method": "r²SCAN+rVV10", "program": "dft", "energy_above_hull_meV_per_atom": 195, "magnetic_order": "none"}, "notes_on_the_results": {"notes": ["By Löwdin's projections in the DFT code, Au's d orbitals hold 9.70 electrons, and dxy + dx²−y² − (dxz + dyz)/2 − dz² is +0.24, with z along the axis of Vzz. These counts move charge from anions to cations, so they compare only between sites with like neighbours, and to about 0.03 electron. A positive imbalance makes Vzz more positive, but uneven p orbitals, which aren't counted, often outweigh it.", "The gradient at Au is less sure than the known error says. Those of linear gold(I) were 11 to 38% too small, and those of square-planar gold(III) up to 1.9 mm/s off, most of all where the measured one is near zero.", "At Sn and Se, a coarser mesh of k-points may change the gradient by up to a quarter, or by 0.04 × 10²¹ V/m² where it is small.", "The remaining notes are on the crystal's structure and ground state.", "Another structure of this formula, one built by analogy with a form of AgSnSe₂, in space group R-3m too but with its atoms arranged differently, lies 75 meV per atom below the crystal."]}, "run_times": {"this_property": ["r²SCAN+rVV10 single point with electric field gradients (4 atoms, 10,584 k-points): 94 s on 4 vCPUs (Intel Xeon).", "r²SCAN+rVV10 single point with electric field gradients on a coarser k-mesh as a check (4 atoms, 4,000 k-points): 51 s on 4 vCPUs (Intel Xeon).", "r²SCAN+rVV10 single point (4 atoms, 2,048 k-points): 64 s on 4 vCPUs (Intel Xeon).", "Together these used 14 vCPU-minutes."]}}